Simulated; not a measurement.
{"formula": "Ba3Ir(CN)3", "space_group": "P6_3/m", "property": "point defect", "of": {"defect": "P on N's site"}, "method": {"name": "r²SCAN supercell at one k-point, searched from several starting structures in PBEsol, relaxed in VASP, given its energies by single points in our DFT code, corrected for its size, and set against HSE06's band edges", "program": "VASP 6.6.1 for the supercells' structures, with our DFT code for their energies, our DFT code for the band edges and the permittivity, and pydefect 0.10.1 for the correction", "known_error": "This sort of defect wasn't checked systematically, but donors' levels deeper than 0.1 eV were 0.4 eV from measured ones on average, and anion vacancies' 0.6 eV; formation energies were 0.5 eV off for Schottky and Frenkel pairs, nearly all in halides, and a like calculation of neutral oxygen vacancies was 0.8 eV off. All those tests but the oxygen vacancies' had VASP's energies for the supercells, and not our DFT code's. The cells weren't relaxed again in our DFT code, which would usually change the energies only slightly."}, "notes": ["Charges from +2 to −2 were calculated, in a supercell of 60 atoms whose images lie 10.9 Å apart. There, at one mean-value k-point, away from Γ, VASP relaxed 16 defect structures with PBEsol, and then, with r²SCAN, the best at each charge that the defect held. A relaxation stops, often at its first step in the second functional, once it is predicted to gain under 4 meV more in the first or 8 meV in the second, and that gain is counted. One that runs out of steps may have up to 50 meV left. The size correction (after Kumagai and Oba) uses a static permittivity of 11.6 to 14.3 by axis."], "caution": "Some of these results are doubtful; see the notes after them.", "values": {"host_band_gap_eV": 1.14, "stable_charges": [0], "transition_levels": [], "formation_energy_with_fermi_level_at_valence_band_top_eV": {"0": 1.69, "-1": 2.86, "-2": 4.67}, "formation_energy_with_fermi_level_in_mid_gap_eV": 1.69, "growth_for_these_energies": {"favours_the_defect": "most", "chemical_potentials_from_elements_at_0_K_eV": {"P": -1.63, "N": -1.39}, "in_equilibrium_with": ["solid BaCN₂ from our own calculations", "solid BaC₈ from OQMD", "solid Ba₄P₃ from the Materials Project", "solid BaIrP (structure by analogy)"]}}, "structure": {"cell": {"a": 9.267, "c": 5.793}, "sites": [["Ba", "6h", 0.3757, 0.0715, 0.25], ["Ir", "2c", "1/3", "2/3", 0.25], ["C", "6h", 0.1477, 0.6994, 0.25], ["N", "6h", 0.0303, 0.7262, 0.25]], "relaxed_in": "r²SCAN", "starting_structure": "a calculated one from the Materials Project"}, "ground_state": {"method": "r²SCAN", "program": "our DFT code", "energy_above_hull_meV_per_atom": 0, "magnetic_order": "none"}, "notes_on_the_results": {"notes": ["Aligned by the mean electrostatic potential, HSE06's valence-band top lies 0.20 eV below r²SCAN's, and its conduction-band bottom 0.24 eV above r²SCAN's, whose gap is 0.69 eV with the supercell's settings. These values leave out spin–orbit coupling, which hardly changes the ground state's gap. Unless it is said below, a deep level stays put while those edges move, so its depth changes by that edge's shift.", "The formation energies and levels are from single points in our DFT code with r²SCAN, at the same k-point, on the structures that VASP relaxed: the perfect cell's and the defect's at charges of 0, −1 and −2. The elements' energies are our DFT code's too, as the chemical potentials are. The structures, the spins and the orbitals that decide which states count are VASP's. So are r²SCAN's own gap and band edges above.", "The defect is neutral at every Fermi level, with no level in the gap. No negative state was found to be stable in the gap (though the crossing (0/−1) lies only 0.04 eV inside the conduction band).", "At a charge of 0, it has 1 C at 1.69 Å, where N had 1 C at 1.23 Å, and lies 0.7 Å off the site.", "N₂ is taken as no richer than at 1000 K and 1 bar, and all else is at 0 K. The supercell's shape and volume were held, and the strain around this P reaches its images, so the formation energies may be too high or too low.", "At a charge of −2, where it isn't stable, the last carriers may be the band's own, which only so small a cell holds near the defect. An electron that might trap itself beside it wasn't sought. Only the nearest neighbours are listed, so longer bonds may be left out.", "The remaining notes are on the crystal's structure and ground state.", "At its size, the gap in r²SCAN is typically 20 to 40% too narrow, by our tests, and can be under half the real one."]}, "run_times": {"this_property": ["Our DFT code, r²SCAN single point, 5 runs: from 18 s (20 atoms, 36 k-points) to 2.1 min (60 atoms, 1 k-point, spin-polarised, charged cell) on 4 vCPUs, summing to 6.0 min.", "Our DFT code, HSE06 single point with band energies (20 atoms, 45 k-points, bands at 2 k-points): 2.6 min on 16 vCPUs (AMD EPYC).", "Our DFT code, HSE06 single point (20 atoms, 45 k-points): 1.8 min on 16 vCPUs (AMD EPYC).", "Our DFT code, r²SCAN single point with band energies (20 atoms, 80 k-points, bands at 4 k-points): 19 s on 4 vCPUs (AMD EPYC).", "Our DFT code, r²SCAN DFPT Γ-point phonons, permittivity and Born charges with their ground state (20 atoms, 96 k-points, further k-points of its own for the field's response): 99 s on 16 vCPUs (AMD EPYC).", "pydefect, finite-size charge corrections, 18 runs: 1 to 3 s each on 4 vCPUs (AMD EPYC), summing to 39 s.", "Its runs, timed or not, include those on the perfect crystal, and any on an element, but not those behind its hull of competing phases."]}}